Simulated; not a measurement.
{"formula": "LiTlHPO3", "space_group": "C2", "property": "spin–orbit splittings at the band edges", "method": {"name": "r²SCAN with spin–orbit coupling", "program": "dft", "known_error": "In our tests on 11 semiconductors with no atom heavier than tellurium, r²SCAN's split-off energies were typically 5% under the measured ones (in Carrier and Wei, arXiv:cond-mat/0403409), while its gaps are usually too narrow, and its spin splittings have had only one test against measurement (Sakano et al., arXiv:1205.3005)."}, "notes": ["The bands, and so the gap, were made self-consistent with spin–orbit coupling, with no atom moved.", "Coordinates of k are in the reciprocal axes of the conventional cell.", "The remaining notes are on the crystal's structure and ground state.", "The gap in r²SCAN+rVV10 is typically 20 to 30% too narrow, by our tests.", "With spin–orbit coupling a gap in r²SCAN+rVV10 is usually too narrow, so it needn't be nearer the real one than the gap without."], "structure": {"cell": {"a": 14.194, "b": 5.006, "c": 5.317, "beta": 90.73}, "sites": [["Li", "4c", 0.2483, 0, 0.1843], ["Tl", "4c", 0.0891, 0.0319, 0.7497], ["H", "4c", 0.0568, 0.6013, 0.2177], ["P", "4c", 0.1429, 0.4919, 0.3083], ["O", "4c", 0.1362, 0.1904, 0.268], ["O", "4c", 0.1494, 0.5633, 0.5871], ["O", "4c", 0.2202, 0.6218, 0.1512]], "relaxed_in": "r²SCAN+rVV10", "starting_structure": "a measured one from the Crystallography Open Database"}, "values": {"r²SCAN_gap_without_the_coupling_eV": 4.52, "r²SCAN_gap_with_the_coupling_eV": 4.13, "valence_top_at": "near k = (0, 0, 0.42)", "conduction_bottom_at": "near k = (0.28, 0.41, −0.33)", "valence_spin_splitting_meV": 3, "conduction_spin_splitting_meV": 270}, "ground_state": {"method": "r²SCAN+rVV10", "program": "dft", "energy_above_hull_meV_per_atom": 1, "magnetic_order": "none"}, "notes_on_the_results": {"notes": ["Without the coupling, neither edge is a threefold level that lies clear of the other bands, so no split-off energy is given.", "Spins at the valence edge: the band's two branches lie 2.8 meV apart. The edge lies 0.098 Å⁻¹ from the zone-boundary point k = (0, 0, 0.5), where time reversal makes them meet, and 22 meV higher than the band there. That is more than the splitting, so the edge has been moved by something else, and no linear coefficient describes it. Close to that point the band's branches part by 2αk, with α of 0.05 eV Å roughly along [0 0 1] and next to nothing across it, which doesn't count as the edge's.", "Spins at the conduction edge: the band's two branches lie 266 meV apart. The edge is a valley away from the k-points at which time reversal makes them meet, so it has no linear coefficient. Of such points the band comes nearest to the edge at Γ, 63 meV higher, near which its branches part by 2αk, with α of 0.28 eV Å along [1 0 −2] and 0.07 across it."]}, "run_times": {"this_property": ["r²SCAN single point, 2 runs (14 atoms): 11 s (60 k-points) and 19 s (192 k-points) on 4 vCPUs (AMD EPYC).", "r²SCAN single point with band energies, 2 runs (14 atoms, 60 k-points): 8 s (bands at 68 k-points) and 11 s (bands at 110 k-points) on 16 vCPUs (AMD EPYC).", "r²SCAN+SOC single point with band energies (14 atoms, 60 k-points, with a search for the band edges over many further k-points): 33 s on 16 vCPUs (AMD EPYC).", "Together these used 16 vCPU-minutes."]}}